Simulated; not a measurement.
{"formula": "CsNaZnI4", "space_group": "P2_1/m", "property": "electric field gradients and quadrupole couplings", "method": {"name": "r²SCAN+rVV10", "program": "dft", "known_error": "In our tests on 74 crystals, 83 quadrupole couplings of various elements lay typically 10% from the measured ones, and within 25% four times in five, though small ones can be far off."}, "notes": ["The gradients are for atoms at rest. Vzz is the tensor's principal value of largest size. A coupling is the size of eQVzz/h, for the isotope's tabulated quadrupole moment Q (Stone, IAEA, INDC(NDS)-0833, 2021). A site's number counts its element's sites in the structure's order.", "Spin–orbit coupling is left out, which can move the gradients at and beside I. In our tests it moved some heavy elements' by next to nothing, and Bi's in Bi₂Se₃ by over half.", "The remaining notes are on the crystal's structure and ground state.", "The gap of a halide in r²SCAN+rVV10 is typically 25 to 35% too narrow, by our tests.", "With spin–orbit coupling a gap in r²SCAN+rVV10 is usually too narrow, so it needn't be nearer the real one than the gap without."], "values": {"sites": {"Cs": {"Vzz_1e21_V_per_m2": -3.21, "asymmetry": 0.64, "isotope": "133Cs", "quadrupole_coupling_size_MHz": 0.266, "highest_NQR_line_MHz": 0.055}, "Na": {"Vzz_1e21_V_per_m2": -0.6, "asymmetry": 0.24, "isotope": "23Na", "quadrupole_coupling_size_MHz": 1.52, "highest_NQR_line_MHz": 0.768}, "Zn": {"Vzz_1e21_V_per_m2": -0.86, "asymmetry": 0.2, "isotope": "67Zn", "quadrupole_coupling_size_MHz": 2.55, "highest_NQR_line_MHz": 0.758}, "I1": {"Vzz_1e21_V_per_m2": 35.4, "asymmetry": 0.28, "Vzz_axis": "towards a neighbouring Zn", "isotope": "127I", "quadrupole_coupling_size_MHz": 590, "highest_NQR_line_MHz": 174}, "I2": {"Vzz_1e21_V_per_m2": 31.4, "asymmetry": 0.07, "Vzz_axis": "towards a neighbouring Zn", "isotope": "127I", "quadrupole_coupling_size_MHz": 523, "highest_NQR_line_MHz": 157}, "I3": {"Vzz_1e21_V_per_m2": 27.8, "asymmetry": 0.1, "Vzz_axis": "towards a neighbouring Zn", "isotope": "127I", "quadrupole_coupling_size_MHz": 462, "highest_NQR_line_MHz": 138}}}, "structure": {"cell": {"a": 7.275, "b": 8.065, "c": 10.184, "beta": 109.44}, "sites": [["Cs", "2e", 0.236, 0.25, 0.0599], ["Na", "2e", 0.2195, 0.25, 0.5536], ["Zn", "2e", 0.7975, 0.25, 0.6794], ["I", "2e", 0.5527, 0.25, 0.4294], ["I", "2e", 0.6247, 0.25, 0.8674], ["I", "4f", 0.0318, -0.0057, 0.7185]], "relaxed_in": "r²SCAN+rVV10", "starting_structure": "a calculated one from the Alexandria database"}, "ground_state": {"method": "r²SCAN+rVV10", "program": "dft", "energy_above_hull_meV_per_atom": 17, "magnetic_order": "none"}, "notes_on_the_results": {"notes": ["By Löwdin's projections, I1's p orbital along the axis of Vzz holds 1.71 electrons, and the two across it 1.93 each on average; I2's p orbital along the axis of Vzz holds 1.73 electrons, and the two across it 1.89 each on average; I3's p orbital along the axis of Vzz holds 1.76 electrons, and the two across it 1.88 each on average. These counts move charge from anions to cations, so they compare only between sites with like neighbours, and to about 0.03 electron. In our tests such counts followed large changes of a gradient, but not always those of about 10%."]}, "run_times": {"this_property": ["r²SCAN+rVV10 single point with electric field gradients (14 atoms, 72 k-points): 18 s on 16 vCPUs (Intel Xeon).", "r²SCAN+rVV10 single point (14 atoms, 72 k-points): 23 s on 16 vCPUs (Intel Xeon).", "Together these used 11 vCPU-minutes."]}}